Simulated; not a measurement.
{"formula": "BaCa2Ti2O7", "space_group": "I4/mmm", "property": "infrared spectrum", "method": {"name": "r²SCAN, from the harmonic vibrations at Γ and the Born charges", "program": "dft", "known_error": "In our tests of r²SCAN on 200 measured infrared and Raman lines of 41 crystals, half of the frequencies were within 1.6% and nine in ten within 7%, soft ones worst, but no intensity was compared with a measurement."}, "notes": ["By symmetry, the optical modes are 4A1g + B1g + 5Eg, seen in Raman spectra alone; 5A2u + 6Eu, seen in infrared spectra alone; and B2u, seen in neither.", "Only a few kinds of bond are examined in naming a mode's motion, so it may also stretch others.", "The lines are at their harmonic, transverse frequencies, and a negative one is imaginary. Stability away from Γ wasn't calculated. Intensities are areas, averaged over directions and for a mole of the formula as it's written. A relative one has the largest as 100, and is null where symmetry forbids the line. Brackets give the direction of the field that is absorbed. Only the main shares of the kinetic energy are given.", "The remaining notes are on the crystal's structure and ground state.", "The gap in r²SCAN is typically 20 to 30% too narrow, by our tests."], "caution": "Some of these results are doubtful; see the notes after them.", "values": {"infrared_active_lines": 11, "strongest_line_cm-1": null, "its_intensity_km_per_mol": null, "total_intensity_km_per_mol": 20129, "highest_polar_longitudinal_frequency_cm-1": 773, "lines": [{"frequency_cm-1": -28, "symmetry": "Eu (⊥ c)", "relative_intensity": 100, "raman_active": false, "kinetic_energy": "O 57%, Ca 35%"}, {"frequency_cm-1": 51, "symmetry": "Eg", "relative_intensity": null, "raman_active": true, "kinetic_energy": "Ca 61%, Ti 26%"}, {"frequency_cm-1": 125, "symmetry": "Eu (⊥ c)", "relative_intensity": 20, "raman_active": false, "kinetic_energy": "Ba 60%, O 22%, Ca 18%"}, {"frequency_cm-1": 157, "symmetry": "Eg", "relative_intensity": null, "raman_active": true, "kinetic_energy": "O 73%, Ti 26%"}, {"frequency_cm-1": 164, "symmetry": "A2u (∥ c)", "relative_intensity": 2, "raman_active": false, "kinetic_energy": "Ba 62%, Ti 21%"}, {"frequency_cm-1": 186, "symmetry": "Eu (⊥ c)", "relative_intensity": 47, "raman_active": false, "kinetic_energy": "Ti 68%, Ca 16%", "motion": "stretches Ti–O"}, {"frequency_cm-1": 188, "symmetry": "Eg", "relative_intensity": null, "raman_active": true, "kinetic_energy": "Ti 47%, O 30%, Ca 23%", "motion": "stretches Ti–O"}, {"frequency_cm-1": 218, "symmetry": "A1g", "relative_intensity": null, "raman_active": true, "kinetic_energy": "Ti 60%, O 39%"}, {"frequency_cm-1": 230, "symmetry": "A2u (∥ c)", "relative_intensity": 60, "raman_active": false, "kinetic_energy": "O 67%, Ca 28%", "motion": "stretches Ti–O"}, {"frequency_cm-1": 237, "symmetry": "Eu (⊥ c)", "relative_intensity": 13, "raman_active": false, "kinetic_energy": "O 85%"}, {"frequency_cm-1": 272, "symmetry": "Eg", "relative_intensity": null, "raman_active": true, "kinetic_energy": "O 83%, Ca 16%"}, {"frequency_cm-1": 279, "symmetry": "A1g", "relative_intensity": null, "raman_active": true, "kinetic_energy": "Ca 96%"}, {"frequency_cm-1": 295, "symmetry": "A2u (∥ c)", "relative_intensity": 21, "raman_active": false, "kinetic_energy": "Ti 47%, Ca 36%", "motion": "stretches Ti–O"}, {"frequency_cm-1": 303, "symmetry": "B2u", "relative_intensity": null, "raman_active": false, "kinetic_energy": "O 100%"}, {"frequency_cm-1": 319, "symmetry": "B1g", "relative_intensity": null, "raman_active": true, "kinetic_energy": "O 100%"}, {"frequency_cm-1": 324, "symmetry": "Eu (⊥ c)", "relative_intensity": 5, "raman_active": false, "kinetic_energy": "O 99%"}, {"frequency_cm-1": 480, "symmetry": "A2u (∥ c)", "relative_intensity": 0, "raman_active": false, "kinetic_energy": "O 92%"}, {"frequency_cm-1": 501, "symmetry": "A1g", "relative_intensity": null, "raman_active": true, "kinetic_energy": "O 77%, Ti 21%"}, {"frequency_cm-1": 524, "symmetry": "Eg", "relative_intensity": null, "raman_active": true, "kinetic_energy": "O 100%", "motion": "stretches Ti–O"}, {"frequency_cm-1": 530, "symmetry": "Eu (⊥ c)", "relative_intensity": 30, "raman_active": false, "kinetic_energy": "O 100%", "motion": "stretches Ti–O"}, {"frequency_cm-1": 673, "symmetry": "A2u (∥ c)", "relative_intensity": 10, "raman_active": false, "kinetic_energy": "O 94%", "motion": "stretches Ti–O"}, {"frequency_cm-1": 703, "symmetry": "A1g", "relative_intensity": null, "raman_active": true, "kinetic_energy": "O 80%, Ti 19%", "motion": "stretches Ti–O"}]}, "structure": {"cell": {"a": 3.914, "c": 19.777}, "sites": [["Ba", "2a", 0, 0, 0], ["Ca", "4e", 0, 0, 0.1855], ["Ti", "4e", 0, 0, 0.3945], ["O", "2b", 0, 0, 0.5], ["O", "4e", 0, 0, 0.2989], ["O", "8g", 0, 0.5, 0.1052]], "relaxed_in": "r²SCAN", "starting_structure": "a calculated one, made by putting other elements into a structure from the Materials Project or the Crystallography Open Database and relaxing it with the learned potential PET-OMat"}, "ground_state": {"method": "r²SCAN", "program": "dft", "energy_above_hull_meV_per_atom": 26, "magnetic_order": "none"}, "notes_on_the_results": {"notes": ["The mode at 28i cm⁻¹ would give the strongest line if its frequency were real.", "The Born charges, as means over directions and each element's atoms, are 2.68 for Ba, 2.51 for Ca, 6.48 for Ti and −2.95 for O. A line's dipole needn't follow from the mean Born charges, since their principal values run from −5.40 to −1.70 for O."]}, "run_times": {"this_property": ["r²SCAN DFPT Γ-point phonons, permittivity and Born charges with their ground state (12 atoms, 100 k-points, further k-points of its own for the field's response): 47 s on 4 vCPUs (AMD EPYC 9R45)."]}}